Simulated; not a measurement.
{"formula": "LaBi2O4F", "space_group": "P4/mmm", "property": "band gap", "method": {"name": "HSE06, without phonons or spin–orbit coupling, but for the values that name the coupling", "program": "dft", "known_error": "In our tests on 150 semiconductors to which it gave 1 to 4 eV, HSE06 missed the measured gap by 0.3 eV on average, and was up to about 1 eV too narrow in ionic ones."}, "notes": ["HSE06's band edges were sought on its k-mesh, at points where the ground state's bands lie at or near their edges, and where its own levels pointed to a narrower gap. So a place that symmetry doesn't fix is usually taken from those bands, and is only rough.", "The change that spin–orbit coupling makes to the gap is from HSE06 made self-consistent with it.", "In our tests on 16 gaps under 4 eV, HSE06 with the coupling was 0.2 eV narrower than measured on average, and it can be 1 eV narrower in an ionic crystal.", "Coordinates of k are in the reciprocal axes of the conventional cell."], "structure": {"cell": {"a": 3.895, "c": 8.767}, "sites": [["La", "1a", 0, 0, 0], ["Bi", "2h", 0.5, 0.5, 0.2995], ["O", "4i", 0, 0.5, 0.1755], ["F", "1b", 0, 0, 0.5]], "relaxed_in": "r²SCAN", "starting_structure": "a calculated one from the Open Quantum Materials Database"}, "values": {"band_gap_eV": 2.07, "gap_type": "indirect", "valence_top_at": "near k = (0.33, 0, 0)", "conduction_bottom_at": "Γ", "least_direct_gap_eV": 2.46, "least_direct_gap_at": "Γ", "band_gap_with_spin_orbit_eV": 1.95, "least_direct_gap_with_spin_orbit_eV": 2.31}, "ground_state": {"method": "r²SCAN", "program": "dft", "energy_above_hull_meV_per_atom": 89, "band_gap_eV": 1.49, "band_gap_with_spin_orbit_eV": 1.38, "magnetic_order": "none"}, "run_times": {"this_property": ["HSE06 single point with band energies, 2 runs (8 atoms): 6 s (36 k-points, bands at 1 k-point) and 16 s (147 k-points, bands at 6 k-points) on 16 vCPUs (AMD EPYC).", "HSE06+SOC single point with band energies (8 atoms, 36 k-points, bands at 1 k-point): 23 s on 16 vCPUs (AMD EPYC).", "Together these used 12 vCPU-minutes."]}}